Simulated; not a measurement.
{"formula": "Nd2SiO4Se", "space_group": "Pbcm", "property": "Bader charges", "method": {"name": "r²SCAN, with Bader's analysis of the density", "program": "our DFT code", "known_error": "In our tests on ten compounds of lanthanides with 4f in the core, our DFT code's charge on the lanthanide was 0.03 to 0.08 e higher than VASP's, and no other element's differed by more."}, "notes": ["A Bader charge is not an oxidation state: in a salt it's usually smaller, and in an alloy it also counts how the atoms share the space.", "Our own script averages the atoms' charges, and gives any maximum of the density on a bond between two like atoms of a non-metal or metalloid to those atoms.", "The remaining notes are on the crystal's structure and ground state.", "Nd is calculated as trivalent, with its 4f electrons held in the core, so their moment and levels are left out. Its PAW file is pslibrary's, regenerated with an added f projector that was set by agreement with VASP.", "The gap in r²SCAN is usually too narrow, but the 4f levels that are left out, above all Pr's and Tb's, can really lie inside a wide gap, and make the real one narrower still."], "values": {"mean_charges_e": {"Nd": 2.18, "Si": 3.3, "O": -1.6, "Se": -1.28}, "mean_basin_volumes_Å3": {"Nd": 16.9, "Si": 2.8, "O": 13.7, "Se": 32.2}}, "structure": {"cell": {"a": 6.204, "b": 7.197, "c": 11.054}, "sites": [["Nd", "4c", 0.1079, 0.25, 0], ["Nd", "4d", 0.3718, 0.5352, 0.25], ["Si", "4c", 0.612, 0.25, 0], ["O", "8e", 0.2309, 0.5753, 0.0324], ["O", "8e", 0.4511, 0.2341, 0.6173], ["Se", "4d", 0.0781, 0.8895, 0.25]], "relaxed_in": "r²SCAN", "starting_structure": "a calculated one from the Materials Project"}, "ground_state": {"method": "r²SCAN", "program": "our DFT code", "energy_above_hull_meV_per_atom": 0, "magnetic_order_without_4f_moments": "none"}, "run_times": {"this_property": ["Our DFT code, r²SCAN single point with Bader charges (32 atoms, 72 k-points): 21 s on 16 vCPUs (AMD EPYC)."]}}